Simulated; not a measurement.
{"formula": "ZrVSi", "space_group": "P4/nmm", "property": "phonon spectrum", "method": {"name": "harmonic phonons by finite displacements in r²SCAN", "program": "The DFT code for the forces and phonopy 4.13 for the interpolation, with our own scripts for the force constants and sums", "known_error": "In our tests on crystals that r²SCAN makes magnetic metals, the highest optical frequency at Γ, without any longitudinal shift, was typically 4% from the measured one and at worst 19% (12 crystals), but it gave a stable ferromagnet (hcp Co) a large imaginary mode in two programs."}, "notes": ["The force constants are from frozen waves at 12 distinct wavevectors, on a superlattice that is at least 14 Å across.", "The electrons are smeared by 0.15 eV, which weakens any anomaly that comes from the Fermi surface.", "The sums over the modes are given whether or not the crystal survives to each temperature, and leave out anharmonicity, thermal expansion, the electrons' part and the spins' part.", "The k-points can move a metal's low modes far: in our tests a denser mesh raised one by half in one metal, and made a large imaginary one real in another.", "The spectrum is that of this magnetic state, and weak moments that the real metal lacks could hide an instability.", "An instability that the Fermi surface causes between the calculated wavevectors could be missed, as could a weak one to a uniform strain.", "The Debye temperature is that of a Debye spectrum with the same mean frequency, and can lie far from the usual one, which rests on the sound waves.", "The dispersion's lines are in the reciprocal axes of the conventional cell, and run from Γ up to the wave that doubles the primitive cell. A point with * is interpolated, which is least sure for the lowest branches, and can make a real mode imaginary."], "caution": "The crystal's structure or ground state is in some doubt; see the notes after the results.", "values": {"has_imaginary_modes": false, "highest_frequency_cm-1": 388, "optical_frequencies_at_gamma_cm-1": [151, 151, 191, 191, 198, 220, 288, 288, 315, 321, 369, 369, 370, 370, 383], "frequencies_at_zone_boundary_cm-1": {"Z": [90, 90, 104, 104, 143, 168, 191, 200, 200, 284, 284, 318, 336, 369, 369, 372, 372, 380], "M": [140, 140, 160, 160, 169, 169, 180, 180, 219, 219, 264, 264, 372, 372, 377, 377, 387, 387], "R": [142, 142, 183, 183, 195, 195, 223, 223, 235, 235, 260, 260, 358, 358, 360, 360, 382, 382], "A": [154, 154, 158, 158, 162, 162, 181, 181, 221, 221, 271, 271, 368, 368, 374, 374, 388, 388], "X": [163, 163, 174, 174, 194, 194, 216, 216, 240, 240, 257, 257, 358, 358, 360, 360, 384, 384]}, "dispersion_cm-1": {"(ζ, 0, 0)": {"ζ = 0": [0, 0, 0, 151, 151, 191, 191, 198, 220, 288, 288, 315, 321, 369, 369, 370, 370, 383], "ζ = 1/8*": [49, 58, 68, 157, 160, 183, 198, 199, 222, 283, 284, 310, 331, 368, 369, 371, 371, 383], "ζ = 1/4": [97, 114, 128, 168, 173, 179, 194, 212, 225, 269, 274, 295, 346, 363, 367, 374, 375, 382], "ζ = 3/8*": [137, 162, 163, 176, 177, 192, 195, 227, 227, 255, 258, 275, 354, 358, 362, 369, 382, 383], "ζ = 1/2": [163, 163, 174, 174, 194, 194, 216, 216, 240, 240, 257, 257, 358, 358, 360, 360, 384, 384]}, "(ζ, ζ, 0)": {"ζ = 0": [0, 0, 0, 151, 151, 191, 191, 198, 220, 288, 288, 315, 321, 369, 369, 370, 370, 383], "ζ = 1/8*": [29, 69, 120, 155, 171, 187, 189, 200, 222, 276, 282, 306, 338, 364, 369, 372, 374, 383], "ζ = 1/4": [70, 133, 163, 181, 182, 191, 194, 205, 218, 251, 256, 285, 345, 370, 371, 377, 380, 382], "ζ = 3/8*": [111, 160, 167, 170, 175, 177, 186, 191, 217, 218, 257, 270, 358, 372, 378, 378, 383, 387], "ζ = 1/2": [140, 140, 160, 160, 169, 169, 180, 180, 219, 219, 264, 264, 372, 372, 377, 377, 387, 387]}, "(0, 0, ζ)": {"ζ = 0": [0, 0, 0, 151, 151, 191, 191, 198, 220, 288, 288, 315, 321, 369, 369, 370, 370, 383], "ζ = 1/8*": [25, 25, 43, 147, 147, 193, 193, 197, 216, 287, 287, 316, 323, 369, 369, 370, 370, 382], "ζ = 1/4*": [50, 50, 84, 135, 135, 194, 196, 196, 204, 286, 286, 317, 328, 369, 369, 371, 371, 381], "ζ = 3/8*": [74, 74, 119, 119, 121, 183, 193, 199, 199, 284, 284, 318, 334, 369, 369, 372, 372, 380], "ζ = 1/2": [90, 90, 104, 104, 143, 168, 191, 200, 200, 284, 284, 318, 336, 369, 369, 372, 372, 380]}}, "density_of_states": {"bin_width_cm-1": 20, "percent_of_modes": [0, 0, 0, 1, 1, 2, 3, 7, 10, 14, 7, 6, 5, 6, 2, 1, 1, 5, 19, 9]}, "mean_frequency_cm-1": 253, "mean_frequency_by_element_cm-1": {"Zr": 183, "V": 244, "Si": 334}, "debye_temperature_of_the_mean_frequency_K": 486, "widest_gap_cm-1": 0, "zero_point_energy_meV_per_atom": 47.1, "vibrational_free_energy_meV_per_atom": {"50 K": 47, "100 K": 46, "200 K": 35, "298 K": 15, "600 K": -86, "1000 K": -279}, "vibrational_entropy_J_per_K_mol_atoms": {"50 K": 0.9, "100 K": 5.1, "200 K": 15.3, "298 K": 23.5, "600 K": 39.7, "1000 K": 52.2}, "isochoric_heat_capacity_J_per_K_mol_atoms": {"50 K": 2.7, "100 K": 10.2, "200 K": 18.8, "298 K": 21.8, "600 K": 24.1, "1000 K": 24.6}, "isochoric_specific_heat_at_298_K_J_per_g_K": 0.384, "mean_on_site_force_constant_N_per_m": {"Zr": 196, "V": 195, "Si": 194}, "rms_displacement_along_one_axis_at_298_K_Å": {"Zr": 0.06, "V": 0.065, "Si": 0.066}, "rms_displacement_along_one_axis_at_0_K_Å": {"Zr": 0.033, "V": 0.039, "Si": 0.045}, "rms_displacement_by_axis_at_298_K_Å": {"Zr": {"c": 0.058, "perpendicular to c": 0.06}, "V": {"c": 0.055, "perpendicular to c": 0.069}, "Si": {"c": 0.066, "perpendicular to c": 0.066}}}, "structure": {"origin_choice": 2, "cell": {"a": 3.678, "c": 7.233}, "sites": [["Zr", "2c", 0.25, 0.25, 0.3591], ["V", "2a", 0.75, 0.25, 0], ["Si", "2c", 0.25, 0.25, 0.756]], "relaxed_in": "r²SCAN", "starting_structure": "a measured one from the Crystallography Open Database"}, "ground_state": {"method": "r²SCAN", "program": "dft", "energy_above_hull_meV_per_atom": 0, "magnetic_order": "antiferromagnetic", "kind_of_order_is_decided_in_this_method": false}, "notes_on_the_results": {"notes": ["The zone's boundary is listed only where a wave doubles the cell. The softest mode there has 49% of its kinetic energy on V, 35% on Zr and 17% on Si, and moves the atoms mostly perpendicular to c. V moves furthest.", "The spectrum has no gap wider than 6 cm⁻¹.", "The forces are those of its calculated antiferromagnetic order at 0 K.", "The remaining notes are on the crystal's structure and ground state.", "The magnetic order is undecided, since the lowest states are too close to rank with confidence. Only some starts reach its moments, and DFT often gives such a metal moments that the real one lacks, so this one's may not be real."]}, "run_times": {"this_property": ["r²SCAN single point, 38 runs (spin-polarised): from 24 s (12 atoms, 512 k-points) to 11 min (48 atoms, 128 k-points) on 16 vCPUs (AMD EPYC), summing to 3.6 h.", "phonopy, phonon spectrum and thermal properties from given force constants (6 atoms): 2 s on 4 vCPUs (AMD EPYC).", "phonopy, phonon density of states from given force constants (6 atoms): 2 s on 4 vCPUs (AMD EPYC).", "phonopy, phonon dispersion from given force constants (6 atoms): 2 s on 4 vCPUs (AMD EPYC).", "Together these used 57 vCPU-hours."]}}